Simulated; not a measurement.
{"formula": "CsGeCl3", "space_group": "R3m", "property": "relaxed structure and formation energy", "method": {"name": "r²SCAN+rVV10", "program": "dft", "known_error": "On compounds with a large volume per atom in our tests, it missed measured formation enthalpies by 0.06 eV per atom and volumes by 1.7% on average. Its competing phases and elements may have used any of our builds. Put on one zero, their energies agreed within 0.13 meV per atom in nine of ten, but about one magnetic run in fifty ended in another state."}, "notes": ["A learned potential took the relaxation's first steps, and DFT finished it. No distortion of lower symmetry was looked for, except any that an order of spins or orbitals brings, so the crystal may be unstable against one.", "The hull is built from a list of measured and predicted phases of these elements, in the same method. Most of those were relaxed by a learned potential and then loosely by DFT, which in a few left the potential's cell as it was.", "The formation energy is relative to bcc Cs, diamond Ge and Cl₂ molecules.", "The gap of a halide in r²SCAN+rVV10 is typically 25 to 35% too narrow, by our tests."], "values": {"formation_energy_eV_per_atom": -1.599, "energy_above_hull_meV_per_atom": 0, "cohesive_energy_eV_per_atom": 3.35, "band_gap_eV": 1.99, "gap_is_direct": true, "least_direct_gap_eV": 1.99, "density_g_per_cm3": 3.37, "volume_Å3_per_atom": 30.77, "magnetic_order": "none", "dimensions_of_bonding": 3, "is_polar": true, "nearest_neighbours_Å": {"Ge–Cl": 2.38, "Cs–Cl": 3.78}, "neighbours": {"Cs": "12 Cl (3 at 3.78, 6 at 3.79 and 3 at 3.81 Å) [CsCl₁₂ cuboctahedron]", "Ge": "6 Cl (3 at 2.38 and 3 at 2.98 Å) [GeCl₃ trigonal pyramid]", "Cl": "2 Ge at 2.38 and 2.98 Å (175° apart) and 4 Cs (1 at 3.78, 2 at 3.79 and 1 at 3.81 Å)"}, "lowest_mixture_of_other_formulas": [{"formula": "Cs3Ge2Cl9", "space_group": "P3m1", "share_of_atoms": 0.933, "formation_energy_eV_per_atom": -1.695, "structure_is_by_analogy": true}, {"formula": "Ge", "share_of_atoms": 0.067}], "energy_above_that_mixture_meV_per_atom": -16}, "measured": ["The measured highest Raman-active phonon that isn't an LO mode is 237 cm⁻¹, by Raman scattering, on a polycrystalline film (quoted by Huang and Lambrecht, Physical Review B, 2016).", "Measured on CsGeCl3 (hexagonal): density 3.15 g/cm³ (298 K)."], "structure": {"cell": {"a": 7.573, "c": 9.294}, "sites": [["Cs", "3a", 0, 0, 0], ["Ge", "3a", 0, 0, 0.4859], ["Cl", "9b", 0.1534, 0.8466, 0.3485]], "relaxed_in": "r²SCAN+rVV10", "before_relaxation": {"source": "a calculated one from the Materials Project", "space_group": "R3m", "cell": {"a": 7.694, "c": 9.535}, "sites": [["Cs", "3a", 0, 0, 0], ["Ge", "3a", 0, 0, 0.4829], ["Cl", "9b", 0.1506, 0.8494, 0.351]]}}, "notes_on_the_results": {"notes": ["Through its 6 Cl, Ge shares corners with 6 Ge (Ge–Cl–Ge 175°). That count leaves out Cs.", "Another structure of this formula, one built by analogy with a form of KGeCl₃, in space group R3c, is level with the crystal, and has nearly the same volume.", "The relaxed crystal is itself among the listed phases, one from the Materials Project, and the Materials Project or the COD lists a sample in its space group.", "No moments survive from a start with parallel spins.", "The band gap is direct, at the zone-boundary point k = (0, 0, 1.5). Here k is in the reciprocal axes of the conventional cell."]}, "run_times": {"relaxation_and_ground_state": ["r²SCAN+rVV10 single point, 2 runs (5 atoms): 6 s (54 k-points, spin-polarised) and 8 s (256 k-points) on 4 vCPUs (AMD EPYC).", "r²SCAN+rVV10 relaxation (5 atoms, 54 k-points, 5 steps): 7 s on 4 vCPUs (AMD EPYC).", "r²SCAN+rVV10 single point with band energies, 2 runs (5 atoms, 54 k-points): 5 s (bands at 17 k-points) and 9 s (bands at 69 k-points) on 4 vCPUs (AMD EPYC).", "Together these used 2.3 vCPU-minutes."]}}